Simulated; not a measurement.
{"property": "adsorption energy beyond DFT", "adsorbate": "H2O", "adsorbate_name": "water", "adsorbate_formula": "H2O", "surface": "bare Cu₂O(111)", "series": ["Adsorption of the hydrides of C, N, O and F on bare Cu₂O(111), changing the element", "Adsorption of water and the alcohols, ROH, on bare Cu₂O(111), changing the group R", "Adsorption of OHx on bare Cu₂O(111), changing the number of H", "Adsorption of oxidants on bare Cu₂O(111), changing the oxidant", "Adsorption of H2O on bare oxides, changing the oxide"], "definition": "The energy of the slab with one adsorbate, less those of the relaxed clean slab and the free adsorbate, so that a negative one means binding. It has no zero-point, thermal or spin–orbit term.", "slab": "The slab was cut from the bulk crystal, with 4 trilayers, of which the lowest 2 are held. Its back is bare and relaxed. Its cell has 32 O and 64 Cu, and one adsorbate on one side, which is 0.81 per nm².", "structures": "A value beyond DFT is from single points on r²SCAN+rVV10's lattice and structures, and not at its own minimum. The structure with the adsorbate is the lowest found in which it stays whole, from poses that learned potentials proposed. Its O is bonded to 1 Cu of the surface. It donates 1 hydrogen bond.", "methods": {"RPA": "Exact exchange and the RPA's correlation on PBEsol's orbitals, with PAW, cutoffs of 570 eV for the orbitals and 200 eV for the response, and the DFT code's own corrections for that cutoff and for the mesh. It takes the whole slab, without spin, in a cell 22 Å high, with the Γ point, and the free adsorbate in a box. rSE adds renormalised single excitations.", "the functionals": "Plane-wave PAW DFT, with a dipole correction and Gaussian smearing of 0.01 eV, extrapolated to none. r²SCAN+rVV10 relaxed the slabs at a cutoff of 570 eV with the Γ point. rev-vdW-DF2, RPBE-D3, HSE06-D3 and ωB97M-V are self-consistent single points on those structures, at 510 eV (570 for ωB97M-V). D3 is the dftd3 library's, with zero damping for RPBE and Becke–Johnson damping for HSE06. The free adsorbate is in a box, at Γ. The DFT code's cutoffs are the middle of a smooth edge, and its single points have its search for lower electronic states. The slab's runs have no spin, and that with the adsorbate was tested for a magnetic state."}, "known_errors": {"beyond DFT": "Against 25 measured energies of small molecules on bare MgO, TiO₂ and ZnO, RPA+rSE erred by 0.15 eV (24%) on average, nearly all by binding too strongly, which met our marks; RPA erred by 0.09 eV (15%) on average, which met our marks; r²SCAN+rVV10 erred by 0.12 eV (20%) in the same cases. In 76 adsorptions on covalent faces, mostly weak ones (with a median of 0.4 eV), correcting a cluster to CCSD(T) moved RPA+rSE by 0.03 eV (6%) on average, and the RPA alone lay 0.09 eV (17%) from the result. In tests of convergence alone, a finer mesh or a higher response cutoff moved the RPA by 0.01 eV (1%) on average.", "the functionals": "Against 25 measured energies of small molecules on bare MgO, TiO₂ and ZnO, r²SCAN+rVV10 passed our check. It missed them by 0.12 eV on average (20% of their mean), always binding too strongly, and changes between like cases by 0.08 eV (23%). The other methods' errors in the energies were 9% in rev-vdW-DF2, 17% in RPBE-D3, 24% in HSE06-D3 and 19% in ωB97M-V. In 76 adsorptions of molecules on silicon and, less often, its oxide and nitride, mostly weak ones, the mean differences from our values corrected to CCSD(T) were 8% (0.05 eV) for r²SCAN+rVV10, 10% for rev-vdW-DF2, 12% for ωB97M-V, 15% for RPBE-D3 and 17% for HSE06-D3. In 70 random cases, two searches that were at least as thorough as this one differed by over 0.05 eV in five (by up to 1.2 eV, or about 50%), and in a sixth only one of them found a minimum with the molecule whole. So a lower structure is missed in a few per cent or more. In 25 cases, 1.3 to 2 times the area moved the energy by 0.02 eV on average (1%), and 0.19 at most. In 27 cases on nine crystalline faces, a slab half as thick again moved it by 0.01 eV on average (1%) and 0.08 at most, but on rutile TiO₂(110) the thickness moved it by up to 0.3 eV (12%)."}, "notes": ["This is the stoichiometric face, whose singly bonded Cu have sunk sideways, 1.6 Å from their sites, and move easily. A face without them may be more stable, and wasn't tried.", "Relaxed again without the adsorbate, the slab ended 0.12 eV below its first form in r²SCAN+rVV10, and the energies count from that lower one. The search was then made again on the lowered slab, and its counts are of that second one."], "adsorption_energy_eV": {"RPA+rSE": -1.19, "RPA": -1.03, "r²SCAN+rVV10": -1.04, "rev-vdW-DF2": -0.91, "RPBE-D3": -0.92, "HSE06-D3": -1.07, "ωB97M-V": -1.21}, "agreement": "All the methods agree on the sign.", "parts_of_RPA+rSE_eV": {"without_correlation": -1.04, "RPA_correlation": 0.01, "single_excitations": -0.16}, "structure": {"about": "In Å, from the slab's nearest atom, with z along the outward normal.", "cell_ang": [[11.965, 0.0, 0.0], [-5.982, 10.362, 0.0], [0.0, 0.0, 26.0]], "adsorbate": ["O -0.47 -0.36 1.84", "H -1.29 -0.91 1.76", "H 0.19 -0.91 2.29"], "nearest_atoms_of_the_slab": ["Cu 0.00 0.00 0.00", "O -2.65 -1.62 0.56", "Cu -1.27 -2.55 -0.20", "Cu -2.71 0.04 -0.20", "Cu 1.71 -2.17 -0.14", "O 2.90 -1.03 0.60", "Cu -4.27 -2.20 -0.01", "O 0.36 -3.41 -0.44", "O 0.34 0.42 -1.76", "O -2.79 1.87 -0.43", "Cu 2.90 0.66 0.01"]}, "run_times": ["the RPA on PBEsol's orbitals, in the DFT code, 2 runs (96 to 99 atoms): 64 to 67 s each on one H100.", "the RPA on PBEsol's orbitals, for the free adsorbate, in the DFT code (3 atoms): 14 s on one H200."]}